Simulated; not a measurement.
{"formula": "Ba4Hf3TiO12", "space_group": "Amm2", "property": "surface energy and band edges", "of": {"face": "(1 0 0)", "terminations": ["BaO, with TiO2 at 1.95 Å beneath it as cut", "HfO2, with BaO at 2.08 Å, HfO2 at 4.18 Å, BaO at 6.27 Å and HfO2 at 8.35 Å beneath it as cut"]}, "method": {"name": "r²SCAN on a slab, with HSE06 for the band edges that are marked so", "program": "dft", "known_error": "In our tests on ten faces, ionisation energies were on average 0.4 eV off in HSE06 and 0.8 in r²SCAN, and up to 1.1 and 1.7 too low (MgO), and seven faces' affinities 0.3 and 0.4 eV off on average, and up to 0.9 and 1.2; the surface energy is untested."}, "notes": ["The band edges are the crystal's own, and leave out the face's states in the gap, which either side may hold.", "The cut breaks 23.1 Ba–O (2.92 to 2.98 Å) and 5.8 Hf–O (2.10 Å) bonds per nm², for the two new faces together.", "The slab's two sides differ, so its energy and stress are their means, and any pair of numbers is in the order of the terminations.", "The slab is bare and stoichiometric. A learned potential (PET-OMat) chose its cut and starting positions, from which r²SCAN relaxed it, with its middle held. A reconstruction may have been missed.", "The values leave out spin–orbit coupling.", "The remaining notes are on the crystal's structure and ground state.", "In a wide-gap oxide of Ti, V, Nb, Ta, Mo or W, the gap in r²SCAN is typically 0 to 15% below the measured edge of absorption, by our tests."], "caution": "Some of these results are doubtful; see the notes after them.", "values": {"mean_surface_energy_J_per_m2": 1.16, "ionisation_energy_eV": [3.44, 5.87], "electron_affinity_eV": [0.06, 2.49], "ionisation_energy_hse06_eV": [4.11, 6.46], "electron_affinity_hse06_eV": [-0.4, 1.95], "filled_surface_states_above_valence_top_eV": 0.8, "mean_tensile_surface_stress_averaged_over_directions_N_per_m": 2.0, "outer_atoms_move_out_from_slab_middle_A": [{"Ba": -0.14, "O": -0.04}, {"O": -0.06, "Hf": -0.12}]}, "structure": {"cell": {"a": 16.438, "b": 5.881, "c": 5.898}, "sites": [["Ba", "4c", 0.1272, 0, 0], ["Ba", "4c", 0.3808, 0, 0.0103], ["Hf", "2a", 0, 0, 0.4995], ["Hf", "4c", 0.2543, 0, 0.501], ["Ti", "2b", 0.5, 0, 0.5349], ["O", "4c", 0.1273, 0, 0.4989], ["O", "4c", 0.3822, 0, 0.4903], ["O", "4d", 0, 0.2501, 0.2495], ["O", "4e", 0.5, 0.2382, 0.7372], ["O", "8f", 0.2539, 0.2497, 0.7497]], "relaxed_in": "r²SCAN", "starting_structure": "a guess, made by putting other elements into another crystal's structure, and relaxing or resizing it with learned potentials", "slab": {"atoms": 40, "thickness_A": 32.9, "surface_cell": {"a": 4.16, "b": 4.16, "gamma": 90.2}}}, "ground_state": {"method": "r²SCAN", "program": "dft", "energy_above_hull_meV_per_atom": 2, "magnetic_order": "none"}, "notes_on_the_results": {"notes": ["Those differ slightly, which adds to the error of any difference between the runs, and can by itself fail a check.", "Another cut of this face gives 1.24 J/m², as the mean of its two sides."]}, "run_times": {"this_property": ["The learned potential PET-OMat, first guess at the structure, which DFT may not use (20 atoms): 7 s on 4 vCPUs (AMD EPYC).", "The learned potential PET-OMat, screening and relaxations of candidate slabs, 4 runs (at most 128 atoms): from 78 s (1 face) to 8.5 min (14 faces) on 16 vCPUs, summing to 15 min.", "r²SCAN single point, 22 runs: from 16 s (40 atoms, 25 k-points, cell with vacuum) to 19 min (100 atoms, 52 k-points, cell with vacuum) on 16 vCPUs, summing to 1.9 h.", "r²SCAN single point, 8 runs (20 atoms): from 18 s (9 k-points, cell with vacuum) to 89 s (60 k-points) on 4 vCPUs (Intel Xeon), summing to 7.5 min.", "r²SCAN single point, 2 runs (200 atoms, 28 k-points, cell with vacuum): 22 to 23 min each on 32 vCPUs (Intel Xeon).", "r²SCAN relaxation in a fixed cell, 6 runs (cell with vacuum): from 15 s (20 atoms, 16 k-points, 7 steps) to 3.4 min (100 atoms, 4 k-points, 8 steps) on 16 vCPUs (Intel Xeon), summing to 5.8 min.", "r²SCAN single point with band energies, 3 runs (cell with vacuum): from 60 s (40 atoms, 25 k-points, bands at 34 k-points) to 7.5 min (100 atoms, 10 k-points, bands at 26 k-points) on 16 vCPUs (Intel Xeon), summing to 10 min.", "r²SCAN single point with band energies (20 atoms, 32 k-points, bands at 1 k-point): 36 s on 4 vCPUs (Intel Xeon).", "HSE06 single point with band energies (20 atoms, 32 k-points, bands at 1 k-point): 16 s on 16 vCPUs (AMD EPYC).", "HSE06 single point, 3 runs (cell with vacuum): from 29 s (20 atoms, 9 k-points) to 2.7 min (60 atoms, 3 k-points) on 16 vCPUs, summing to 3.7 min.", "r²SCAN single point, 2 runs (100 atoms, cell with vacuum): 11 min (10 k-points) and 39 min (52 k-points) on 16 vCPUs (Intel Xeon).", "Together these used 77 vCPU-hours.", "These runs were for 9 cuts of its faces together."]}}